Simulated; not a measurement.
{"material": "amorphous SiO₂/largely crystalline HfO₂ with an oxide layer of 50% Na and 50% Nb", "family": "dipole layers between amorphous silica and largely crystalline hafnia", "design": {"dopant": "Na", "codopant": "Nb", "share": 50}, "added_cations_1e14_per_cm2": {"Na": 3.63, "Nb": 3.63}, "method": "Learned potentials made this structure. NEP89 quenched the two films, and PET-MAD relaxed them, and then, with every mass set to 25 u, melted the middle of the stack at 5000 K, held it at 3200 K for 4.5 ps, cooled it to 1400 K in 9 ps and then to 100 K, and relaxed it. r²SCAN at 500 eV (PAW, Γ point, dipole correction) then relaxed it for up to 12 steps, towards 0.12 eV/Å. Atoms tagged 0 stayed where the potentials put them, and those tagged 2 moved as one body. The undoped stacks' and crystalline oxides' values were calculated beforehand in the DFT code, with the same PAW files. A threshold shift is the vacuum step of a blank, which is the same stack with a layer of HfO₂, less this stack's.", "check_against_measurements": "This method missed its check: for six elements, differences between mean shifts were 0.32 V off, where 0.25 was allowed and predicting no change gives 0.44. That supports a large change's direction, and not its size. The other quantities are unchecked. No measured shift was compared for Na. No measured shift was compared for Nb.", "limits": "There is no silicon channel, gate metal or fixed charge, and the layer was put at the interface by hand. The potentials have no explicit long-range electrostatics. PET-MAD's energies favour large dipoles more than r²SCAN's do, so it probably exaggerates differences between layers. The slab's free faces can set its gap. The melt's height is fixed by an assumed volume for each oxide, which the added thickness mostly repeats.", "note": "This is one small glass. Its step scatters from glass to glass by 0.6 to 1.2 V, depending on the layer, so only the mean of many is a prediction. A state's shares are as the DFT code divides it among the atoms, and another division would give other shares.", "zero_of_the_shifts": "The blank only adds HfO₂ to HfO₂, which should shift nothing, yet its vacuum step lies 0.26 ± 0.05 V from that of the stack with no layer, for an unknown cause. So the zero of these shifts is unsure by about that much, and those from the blank were mostly more negative than the measured ones.", "threshold_shift_of_all_cells_V": {"mean": -1.181, "standard_error": 0.086, "cells": 126, "mean_from_the_stack_with_no_layer": -0.92}, "r2SCAN": {"vacuum_step_hafnia_less_silica_eV": -2.511, "slab_gap_eV": 3.186, "highest_filled_state_shares": {"O": 0.95, "Si": 0.04, "Hf": 0.0, "Na": 0.0, "Nb": 0.0}, "lowest_empty_state_shares": {"O": 0.3, "Si": 0.02, "Hf": 0.02, "Na": 0.01, "Nb": 0.66}, "threshold_shift_V": 1.011, "largest_force_left_eV_per_angstrom": 0.082, "dopants": {"Na": {"effective_coordination_number": 5.08, "oxygen_bond_angstrom": 2.416, "share_of_its_oxygens_on_Si": 0.33, "share_of_its_oxygens_on_Hf": 0.5}, "Nb": {"effective_coordination_number": 4.45, "oxygen_bond_angstrom": 1.901, "share_of_its_oxygens_on_Si": 0.35, "share_of_its_oxygens_on_Hf": 0.41}}, "Si_O_Si_bridges": 45, "oxygens_on_one_Si": 7, "O_O_bonds": 0}, "structure_from_the_learned_potentials": {"cell_angstrom": [10.5, 10.5, 29.0], "elements": "O Si O O O O Si O O O Si O O O Si O O Si O Si O Si O O O Si O Si Si O Si Si O O O O Si O O O O O Si O O O O O Si Si Si Si O O O O O O O O Si O O Si Si Si O O Si O Si O O Hf O Hf Hf Hf Hf O Hf O Hf Hf O O Hf O Hf O Hf O Hf O O Hf O O O Hf O Hf O O O O O O O O O O Hf O O O O O O O O O O O Hf Hf Hf O Hf O O Hf O O O O Hf O Hf O Hf O O O Na O O O Na O O Nb O O O Nb Nb O Na O Na O Nb O", "tags": "01010000100110100100010101110100001000111101111011010101101111101001001111221122122112121211222211111221222112212122211112221221111212111222212111111111111111111111", "positions_angstrom": [[2.121, 7.28, 5.267], [6.125, 9.392, 9.812], [10.264, 1.556, 8.002], [6.089, 10.085, 14.678], [2.691, 8.242, 7.756], [8.355, 8.876, 6.821], [4.831, 10.38, 6.15], [0.05, 10.174, 6.041], [5.011, 3.862, 10.514], [6.27, 8.581, 8.389], [0.687, 0.964, 6.778], [2.516, 8.493, 11.193], [1.579, 2.341, 9.737], [10.127, 7.461, 5.638], [1.603, 7.212, 11.341], [0.096, 8.623, 8.054], [5.405, 4.219, 6.417], [5.349, 5.419, 10.221], [1.073, 3.748, 7.607], [0.381, 2.865, 8.761], [3.674, 9.359, 5.572], [9.497, 3.163, 11.356], [3.021, 3.514, 5.744], [8.518, 7.017, 12.148], [0.8, 4.905, 5.283], [8.881, 4.666, 14.041], [6.195, 7.884, 13.021], [4.515, 3.189, 11.897], [0.868, 6.426, 5.85], [6.705, 5.958, 10.912], [1.425, 3.586, 6.031], [3.498, 0.993, 8.373], [4.831, 1.484, 5.676], [4.603, 10.494, 7.743], [6.556, 0.471, 10.11], [6.742, 6.724, 6.66], [9.913, 8.779, 6.591], [4.023, 2.496, 7.975], [3.454, 0.645, 9.943], [2.994, 2.672, 11.931], [9.484, 8.892, 13.888], [9.242, 4.315, 12.487], [6.857, 8.356, 6.903], [4.289, 6.333, 11.033], [2.134, 5.836, 12.075], [9.864, 3.615, 9.807], [7.21, 8.583, 10.696], [1.055, 6.288, 7.469], [3.704, 5.938, 12.505], [7.027, 7.357, 11.697], [1.317, 7.613, 8.359], [9.623, 7.435, 13.176], [0.813, 2.128, 5.628], [0.482, 7.646, 12.403], [2.126, 0.716, 7.521], [4.046, 9.874, 12.713], [1.935, 0.307, 11.715], [6.137, 9.443, 5.907], [8.101, 2.365, 11.179], [1.138, 6.97, 9.828], [3.352, 9.897, 11.14], [0.266, 2.296, 11.919], [4.445, 4.507, 12.959], [5.452, 5.758, 7.03], [6.948, 1.278, 11.479], [3.242, 7.932, 6.239], [4.287, 6.706, 6.423], [4.68, 9.143, 10.412], [4.372, 2.923, 6.432], [5.309, 5.519, 8.637], [1.726, 1.854, 11.289], [8.692, 0.929, 15.302], [9.622, 3.734, 15.106], [6.108, 7.225, 19.835], [2.538, 3.287, 21.712], [4.288, 4.701, 22.198], [6.171, 3.77, 18.926], [9.452, 2.542, 19.518], [4.288, 9.948, 22.211], [6.042, 5.813, 21.918], [6.147, 0.313, 19.482], [9.537, 3.283, 21.716], [0.788, 4.698, 22.198], [2.465, 7.228, 19.626], [9.345, 6.308, 17.265], [2.538, 0.561, 21.915], [9.559, 5.628, 19.158], [4.287, 8.574, 23.683], [9.554, 8.753, 19.61], [7.784, 3.326, 23.671], [2.326, 0.394, 19.51], [9.778, 3.816, 18.062], [9.539, 2.032, 23.3], [2.537, 8.535, 21.728], [4.285, 3.329, 23.669], [0.789, 9.947, 22.211], [5.753, 8.758, 18.68], [6.434, 3.415, 16.986], [5.696, 0.505, 17.603], [4.301, 9.575, 17.221], [1.014, 1.316, 15.215], [7.79, 4.699, 22.201], [0.788, 6.133, 23.729], [8.219, 7.174, 19.706], [4.289, 0.89, 23.728], [6.035, 3.289, 21.714], [6.036, 8.536, 21.728], [4.833, 5.35, 15.819], [8.055, 4.417, 19.994], [0.789, 0.889, 23.73], [0.791, 3.327, 23.669], [2.998, 0.79, 17.692], [2.538, 7.28, 23.307], [4.193, 3.51, 19.246], [7.794, 6.133, 23.732], [9.538, 0.556, 21.92], [6.04, 0.561, 21.918], [0.657, 4.581, 20.075], [7.267, 4.562, 14.317], [2.424, 5.745, 18.342], [0.727, 9.872, 20.125], [9.54, 5.811, 21.914], [9.536, 8.532, 21.727], [4.288, 6.134, 23.727], [10.261, 2.378, 16.376], [7.787, 9.946, 22.213], [6.039, 2.037, 23.299], [3.492, 10.2, 15.38], [2.216, 3.796, 18.832], [7.294, 2.02, 19.435], [0.894, 7.872, 15.659], [2.539, 2.037, 23.297], [4.253, 0.105, 20.158], [2.537, 5.813, 21.913], [9.605, 1.314, 17.982], [1.206, 2.053, 19.58], [2.84, 1.571, 15.843], [7.789, 0.888, 23.733], [9.54, 7.279, 23.307], [0.788, 8.574, 23.683], [6.04, 7.282, 23.309], [6.147, 5.716, 18.587], [7.784, 8.573, 23.685], [3.785, 7.083, 13.642], [1.201, 9.879, 13.744], [9.744, 9.031, 17.669], [1.751, 3.081, 16.989], [4.345, 2.625, 15.047], [6.506, 6.861, 16.54], [7.869, 9.909, 20.08], [2.85, 8.854, 18.548], [9.698, 7.809, 16.22], [9.457, 6.252, 14.333], [0.377, 7.184, 19.655], [7.612, 0.289, 12.592], [4.766, 8.805, 14.066], [5.691, 3.92, 15.33], [7.931, 8.605, 15.762], [2.843, 6.56, 15.947], [5.646, 2.047, 12.179], [7.982, 0.004, 17.23], [4.722, 8.11, 15.939], [7.94, 10.089, 14.348], [4.247, 6.75, 20.329]]}, "structure_after_r2SCAN": {"cell_angstrom": [10.5, 10.5, 29.0], "elements": "O Si O O O O Si O O O Si O O O Si O O Si O Si O Si O O O Si O Si Si O Si Si O O O O Si O O O O O Si O O O O O Si Si Si Si O O O O O O O O Si O O Si Si Si O O Si O Si O O Hf O Hf Hf Hf Hf O Hf O Hf Hf O O Hf O Hf O Hf O Hf O O Hf O O O Hf O Hf O O O O O O O O O O Hf O O O O O O O O O O O Hf Hf Hf O Hf O O Hf O O O O Hf O Hf O Hf O O O Na O O O Na O O Nb O O O Nb Nb O Na O Na O Nb O", "tags": "01010000100110100100010101110100001000111101111011010101101111101001001111221122122112121211222211111221222112212122211112221221111212111222212111111111111111111111", "positions_angstrom": [[2.121, 7.28, 5.267], [6.199, 9.39, 9.799], [10.264, 1.556, 8.002], [6.282, 9.957, 14.615], [2.691, 8.242, 7.756], [8.355, 8.876, 6.821], [4.831, 10.38, 6.15], [0.05, 10.174, 6.041], [5.184, 3.83, 10.504], [6.27, 8.581, 8.389], [0.687, 0.964, 6.778], [2.604, 8.46, 11.182], [1.595, 2.302, 9.709], [10.127, 7.461, 5.638], [1.761, 7.128, 11.305], [0.096, 8.623, 8.054], [5.405, 4.219, 6.417], [5.547, 5.378, 10.193], [1.073, 3.748, 7.607], [0.381, 2.865, 8.761], [3.674, 9.359, 5.572], [9.586, 3.148, 11.345], [3.021, 3.514, 5.744], [8.766, 7.025, 11.948], [0.8, 4.905, 5.283], [9.003, 4.59, 14.018], [6.398, 7.744, 12.95], [4.632, 3.128, 11.849], [0.868, 6.426, 5.85], [6.967, 5.891, 10.766], [1.425, 3.586, 6.031], [3.498, 0.993, 8.373], [4.831, 1.484, 5.676], [4.603, 10.494, 7.743], [6.654, 0.462, 10.079], [6.742, 6.724, 6.66], [9.913, 8.779, 6.591], [4.023, 2.496, 7.975], [3.475, 0.633, 9.943], [3.1, 2.66, 11.844], [9.637, 8.845, 13.727], [9.335, 4.315, 12.453], [6.857, 8.356, 6.903], [4.604, 6.343, 11.089], [2.381, 5.716, 11.883], [9.907, 3.641, 9.809], [7.302, 8.566, 10.641], [1.055, 6.288, 7.469], [3.893, 5.863, 12.46], [7.228, 7.291, 11.588], [1.317, 7.613, 8.359], [9.778, 7.358, 13.091], [0.813, 2.128, 5.628], [0.746, 7.415, 12.52], [2.126, 0.716, 7.521], [4.166, 9.782, 12.705], [2.038, 0.291, 11.754], [6.137, 9.443, 5.907], [8.189, 2.356, 11.178], [1.159, 6.979, 9.833], [3.433, 9.876, 11.142], [0.357, 2.284, 11.902], [4.594, 4.419, 12.945], [5.452, 5.758, 7.03], [7.057, 1.246, 11.448], [3.242, 7.932, 6.239], [4.287, 6.706, 6.423], [4.761, 9.165, 10.407], [4.372, 2.923, 6.432], [5.309, 5.519, 8.637], [1.811, 1.824, 11.256], [8.858, 0.858, 15.242], [9.843, 3.658, 15.002], [6.291, 6.902, 19.683], [2.725, 2.918, 21.583], [4.476, 4.332, 22.069], [6.387, 3.461, 18.765], [9.704, 2.283, 19.373], [4.475, 9.579, 22.082], [6.23, 5.444, 21.788], [6.355, 0.015, 19.381], [9.724, 2.914, 21.587], [0.975, 4.329, 22.069], [2.649, 6.934, 19.518], [9.508, 6.11, 17.154], [2.725, 0.192, 21.786], [9.713, 5.331, 19.01], [4.474, 8.205, 23.554], [9.742, 8.422, 19.489], [7.971, 2.956, 23.542], [2.512, 0.06, 19.385], [9.855, 3.562, 17.879], [9.726, 1.663, 23.171], [2.725, 8.166, 21.599], [4.472, 2.96, 23.54], [0.976, 9.577, 22.082], [5.941, 8.463, 18.577], [6.544, 3.116, 16.825], [5.903, 0.239, 17.516], [4.512, 9.314, 17.139], [1.186, 1.097, 15.084], [7.977, 4.33, 22.072], [0.975, 5.764, 23.6], [8.396, 6.858, 19.604], [4.476, 0.521, 23.599], [6.222, 2.919, 21.585], [6.223, 8.167, 21.599], [4.929, 5.109, 15.791], [8.234, 4.107, 19.885], [0.976, 0.519, 23.601], [0.978, 2.958, 23.54], [3.202, 0.527, 17.598], [2.726, 6.91, 23.178], [4.421, 3.225, 19.172], [7.981, 5.763, 23.602], [9.725, 0.186, 21.791], [6.228, 0.192, 21.788], [0.768, 4.176, 19.918], [7.406, 4.461, 14.342], [2.59, 5.425, 18.273], [0.924, 9.517, 20.01], [9.727, 5.442, 21.784], [9.724, 8.163, 21.597], [4.475, 5.765, 23.598], [10.404, 2.175, 16.208], [7.974, 9.577, 22.084], [6.226, 1.667, 23.169], [3.684, 9.947, 15.302], [2.436, 3.475, 18.737], [7.52, 1.708, 19.278], [1.044, 7.722, 15.53], [2.726, 1.668, 23.168], [4.442, -0.227, 20.03], [2.724, 5.444, 21.784], [9.899, 1.071, 17.847], [1.425, 1.731, 19.476], [2.991, 1.324, 15.75], [7.976, 0.518, 23.604], [9.727, 6.91, 23.178], [0.976, 8.205, 23.554], [6.227, 6.913, 23.18], [6.37, 5.41, 18.426], [7.971, 8.204, 23.556], [3.904, 6.988, 13.612], [1.44, 9.602, 13.705], [9.952, 8.829, 17.591], [1.934, 2.817, 16.907], [4.429, 2.424, 14.924], [6.73, 6.589, 16.334], [8.067, 9.581, 19.961], [3.033, 8.541, 18.419], [9.867, 7.629, 16.13], [9.482, 6.213, 14.272], [0.56, 6.836, 19.549], [7.74, 0.251, 12.544], [4.947, 8.682, 13.998], [5.78, 3.719, 15.209], [8.159, 8.497, 15.666], [2.989, 6.373, 15.835], [5.746, 1.98, 12.169], [8.214, -0.158, 17.17], [4.982, 7.901, 15.84], [8.119, 10.01, 14.259], [4.433, 6.431, 20.2]]}, "run_times": ["melt and quench of 2 cells with the learned potential PET-MAD, 64 runs (164 atoms): 2,143 to 8,063 s each on 4 vCPUs (AMD EPYC, Intel Xeon).", "r²SCAN relaxation, 127 runs (164 atoms): 98 to 1,112 s each on 16 vCPUs (AMD EPYC, Intel Xeon).", "HSE06 single point, 3 runs (164 atoms): 463 to 929 s each on 16 vCPUs (AMD EPYC, Intel Xeon)."]}